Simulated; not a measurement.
{"fragment": "Ti(CH3CH(CH3)O)2(NH3)", "formula": "TiC6H17NO2", "face": "TiN(100)", "about": "Part of a network of reactions for the thermal atomic layer deposition of TiN on itself. The slab was cut from the crystal at rev-vdW-DF2's lattice (a = 4.230 Å), and is 6.4 Å thick, with its lowest 50% of atoms held and N and Ti outermost. In rev-vdW-DF2 it had the lowest surface energy of 6 endings with the film's own formula, of 6 low-index faces that aren't polar, each in its smallest cell. In rev-vdW-DF2's tests of this slab with Cl, CO and an adatom, a finer k-mesh than the energies' moved an energy of adsorption by up to 0.03 eV (1.4%), a wider cell (where the site was the same) by 0.010 eV (0.5%), and more held layers by 0.12 eV (6.2%), where the percentages are of those energies' mean size. Its low work function can bring the program's warning of density in the vacuum, but 7.5 Å more vacuum moved the energies of NH₃, NH₂ and Br by under 0.001 eV (0.1% of their binding). Vibrations are taken on a rigid slab, so by the reduced mass the stretch of a bond to one of its N, other than H's, can be a quarter or more too low.", "method": "Plane-wave PAW DFT. rev-vdW-DF2 made the structures and vibrations, from starts that learned potentials proposed, and r²SCAN+rVV10, optB88-vdW and RPBE are single points on those structures. optB88-vdW is close kin to rev-vdW-DF2, so their agreement shows little, and RPBE has no dispersion, so it binds large fragments too weakly. A star marks what is adsorbed. Each fragment is alone in its cell on a clean face, where a film that grows is crowded and rough. Energies are electronic, with no zero-point energy unless they say so. The slab is Ti60N60, with its lowest 60 atoms held, in a cell of 1.34 nm² by 25 Å, with a dipole correction. Its k-mesh is 2×2 shifted for structures and 2×2 shifted for energies, which are extrapolated from a Gaussian smearing of 0.2 eV. Each energy had a search for lower electronic states. rev-vdW-DF2's also tested for a magnet, and the other methods have spin only where it found one. Free molecules and solids were relaxed in rev-vdW-DF2 too, in cells and meshes of their own, and each method has one cutoff for them and the slab. Atoms count as bonded within 1.22 times the sum of their covalent radii plus 0.1 Å, and hollows of different stacking aren't told apart. Wavenumbers are with the slab held still, so by the reduced mass the stretch of a bond to one of its atoms is too low, by up to about half where that atom is much the lighter.", "search": "The learned potential PET-MAD relaxed 112 starts, which were made by docking it at random sites. It then tried 96 changes to the lowest. Another learned potential relaxed 144 more starts. DFT relaxed 4 of the proposed structures.", "known_errors": ["Against 9 binding energies of H, O and small molecules on Ru, Rh and Ir, derived from measurements, the mean absolute error was 0.33 eV (29% of the mean size) in rev-vdW-DF2, 0.49 (43%) in r²SCAN+rVV10, 0.33 (29%) in optB88-vdW and 0.29 (25%) in RPBE. In rev-vdW-DF2, all of them were too strong. RPBE's error is mostly that of NH₃ and two alkanes, which it binds too weakly or not at all. In rev-vdW-DF2, 7 differences between them of over 0.2 eV (0.61 on average) were 25% off, and 100% had the right sign. So rev-vdW-DF2 missed our pass mark (0.2 eV and 25%, with differences under 50% off and 85% right in sign). Trends between faces are barely tested. No measured case had a halogen, a precursor or a large ligand, or was on Mo or a compound.", "In all 26 whole reactions that were checked against tabulated enthalpies (of metal halides, carbonyls and RuO₄), all four methods put the way from the gaseous precursor to the film too far uphill, by a mean 1.6 to 1.9 eV a molecule (47% to 57% of the mean size). Their spread doesn't show this error, and how it's shared among the steps is unknown.", "A random 75 early fragments were searched again, about three times as hard and from another seed. In rev-vdW-DF2 that found a state over 0.1 eV lower (3% of a mean formation energy) in 6 of them, by at most 0.8 eV. The larger ones among them had had about 50 to 65 starts on PET-MAD, where later ones have 112."], "formation_energy_eV": {"reaction": "Ti(solid) + 6 CH4(g) + 2 H2O(g) + NH3(g) → Ti(CH3CH(CH3)O)2(NH3)* + 7 H2(g)", "rev-vdW-DF2": -0.09, "r²SCAN+rVV10": 0.0, "optB88-vdW": -0.56, "RPBE": 3.12, "range": "3.68 eV, 390% of their mean size (0.56 eV without RPBE)", "signs": "differ, but only by RPBE's"}, "in_rev-vdW-DF2": {"bonded": "Ti to 1 N and 4 Ti; O to 1 Ti (×2)", "bonds_to_the_slab_Å": {"Ti1–N(s)": [1.92], "Ti1–Ti(s)": [2.84, 2.93, 2.93, 3.16], "O12–Ti(s)": [2.17], "O23–Ti(s)": [2.17]}, "own_bonds_Å": {"C2–C6": 1.52, "C6–C8": 1.52, "Ti1–O12": 1.95, "C6–O12": 1.42, "C13–C17": 1.52, "C17–C19": 1.52, "Ti1–O23": 1.95, "C17–O23": 1.42, "Ti1–N24": 2.28}, "bader_charge_e": 0.03, "bader_charges_e": {"Ti1": 1.44, "C2": 0.01, "C6": 0.54, "C8": 0.02, "O12": -1.19, "C13": 0.02, "C17": 0.54, "C19": 0.01, "O23": -1.19, "N24": -1.08}, "work_function_eV": {"clean": 3.18, "with_it": 2.36}, "d_band_centre_of_the_bonded_atoms_when_clean_eV": 0.79, "largest_move_of_a_slab_atom_Å": 0.13, "wavenumbers_cm-1": "33 39 57 59 64 69 99 108 125 133 147 154 167 190 199 230 232 255 267 279 321 347 364 397 400 474 478 481 499 515 539 825 827 886 889 906 907 946 956 1107 1112 1114 1115 1129 1141 1145 1288 1289 1306 1307 1332 1334 1349 1352 1419 1420 1423 1426 1432 1436 1444 1448 1568 1592 2811 2812 2920 2921 2924 2927 2985 2987 2993 2994 3002 3003 3004 3005 3271 3401 3444", "structure_Å": "Ti1 0.00 0.00 1.92; C2 2.46 0.99 4.13; H3 1.57 0.92 4.78; H4 3.31 1.31 4.75; H5 2.68 -0.01 3.72; C6 2.22 1.98 2.99; H7 3.17 2.05 2.40; C8 1.88 3.38 3.49; H9 0.95 3.35 4.09; H10 2.69 3.78 4.12; H11 1.73 4.06 2.64; O12 1.20 1.52 2.12; C13 -2.10 -3.23 3.50; H14 -2.79 -3.41 2.66; H15 -2.08 -4.14 4.13; H16 -2.50 -2.40 4.11; C17 -0.71 -2.90 2.99; H18 -0.34 -3.76 2.40; C19 0.29 -2.65 4.11; H20 1.27 -2.39 3.69; H21 0.41 -3.55 4.73; H22 -0.05 -1.83 4.77; O23 -0.77 -1.78 2.12; N24 -1.23 0.74 3.69; H25 -0.93 0.54 4.65; H26 -2.17 0.35 3.56; H27 -1.31 1.75 3.58; Ti(s) -0.95 -1.96 -0.04; Ti(s) 2.07 -1.24 -0.12; Ti(s) -1.72 1.03 -0.09; Ti(s) 1.29 1.76 -0.04; N(s) 0.17 -0.10 0.01"}, "run_times": ["a search for a fragment's poses with the learned potential PET-MAD (147 atoms): 950 s on 16 vCPUs (AMD EPYC).", "relaxations with a learned potential, and not DFT (147 atoms): 45 s on one shared H100.", "rev-vdW-DF2 relaxation of a slab, 5 runs (120 to 147 atoms): 53 to 954 s each on 16 vCPUs (AMD EPYC, Intel Xeon).", "rev-vdW-DF2 single point on a slab, with a search for lower electronic states, 3 runs (120 to 147 atoms): 85 to 949 s each on 16 vCPUs (AMD EPYC, Intel Xeon).", "r²SCAN+rVV10 single point on a slab, with a search for lower electronic states, 2 runs (120 to 147 atoms): 297 to 401 s each on 16 vCPUs (Intel Xeon).", "optB88-vdW single point on a slab, with a search for lower electronic states, 2 runs (120 to 147 atoms): 63 to 66 s each on 16 vCPUs (AMD EPYC, Intel Xeon).", "RPBE single point on a slab, with a search for lower electronic states, 2 runs (120 to 147 atoms): 45 to 56 s each on 16 vCPUs (Intel Xeon).", "rev-vdW-DF2 force constants of an adsorbate by finite differences in the DFT code, 5 runs (147 atoms): 785 to 1,947 s each on 16 vCPUs (AMD EPYC, Intel Xeon)."]}